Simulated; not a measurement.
{"formula": "C18H16Cl2N2O2", "space_group": "P-1", "property": "orbital make-up of the electronic states", "method": {"name": "r²SCAN+rVV10, with Löwdin's projections of the states", "program": "our DFT code", "known_error": "In our tests on 61 crystals, our DFT code and VASP agreed within 0.05 eV on a centre and 1 point on a share nine times in ten, but another choice of orbitals often changes a share by 10 to 60% of itself, and typically moves a centre by 0.1 eV, or by 0.3 for an early metal's d and 0.7 for a metal's p."}, "notes": ["Our DFT code projects the states on free atoms' orbitals, made orthogonal by Löwdin's method, and our own script averages over energy, so counts and shares are approximate.", "A shell's centre is the mean energy of the middle 80% of its filled states, over all its element's atoms, and its marks are the means around their 10% and 90% points. Its count includes its share of the bonds, so a formally empty shell has one too.", "What a shell has below the lowest energy that is counted, as in the 2s bands of N, O and F, is left out, so its count can be short.", "Energies are from the valence-band top, and states are counted down to −12 eV. A shell may have gaps between its marks, so its centre is a mean and needn't be a level. Weight in a distant band can pull a mark far out, and the centre too.", "The shares of the highest filled and the lowest empty state are means over any states that are degenerate with them. Those within 0.3 eV can differ, since a flatter band nearby can outweigh that state.", "The rest of the states lies in shells that aren't named, such as most elements' outer s, or in no orbital, as between the atoms.", "The remaining notes are on the crystal's structure and ground state.", "In a crystal of molecules, the gap in r²SCAN+rVV10 was typically 35 to 45% narrower than by G₀W₀ in our tests."], "values": {"filled_shells": {"C 2p": {"electrons_per_atom": 2.7, "centre_eV": -4.71, "lower_mark_eV": -9.3, "upper_mark_eV": -0.9}, "H 1s": {"electrons_per_atom": 0.7, "centre_eV": -6.02, "lower_mark_eV": -9.9, "upper_mark_eV": -2.7}, "O 2p": {"electrons_per_atom": 4.7, "centre_eV": -2.99, "lower_mark_eV": -6.9, "upper_mark_eV": -0.8}, "N 2p": {"electrons_per_atom": 4.1, "centre_eV": -5.37, "lower_mark_eV": -9.5, "upper_mark_eV": -1.0}, "Cl 3p": {"electrons_per_atom": 5.1, "centre_eV": -2.99, "lower_mark_eV": -6.3, "upper_mark_eV": -1.2}}, "shares_within_0.3_eV_of_the_valence_band_top_percent": {"C 2p": 72, "Cl 3p": 19, "O 2p": 3, "H 1s": 3, "N 2p": 2, "the rest": 1}, "shares_within_0.3_eV_of_the_conduction_band_bottom_percent": {"C 2p": 84, "N 2p": 3, "O 2p": 2, "H 1s": 2, "Cl 3p": 1, "the rest": 9}, "shares_of_the_highest_filled_state_percent": {"C 2p": 75, "Cl 3p": 16, "H 1s": 3, "N 2p": 3, "O 2p": 1, "the rest": 1}, "shares_of_the_lowest_empty_state_percent": {"C 2p": 84, "N 2p": 3, "O 2p": 2, "H 1s": 1, "Cl 3p": 1, "the rest": 10}}, "structure": {"cell": {"a": 5.179, "b": 8.611, "c": 17.731, "alpha": 91.66, "beta": 89.84, "gamma": 92.64}, "sites": [["C", "2i", -0.0069, 0.0059, 0.4388], ["C", "2i", -0.0023, 0.2257, 0.2337], ["C", "2i", 0.0293, 0.8747, 0.829], ["C", "2i", 0.0337, 0.2657, 0.9734], ["C", "2i", 0.0695, 0.7331, 0.4946], ["C", "2i", 0.0926, 0.0957, 0.9672], ["C", "2i", 0.1077, 0.1992, 0.6627], ["C", "2i", 0.1371, 0.9043, 0.4951], ["C", "2i", 0.1423, 0.0183, 0.0457], ["C", "2i", 0.1587, 0.1232, 0.1147], ["C", "2i", 0.1749, 0.0649, 0.6228], ["C", "2i", 0.2157, 0.3246, 0.2403], ["C", "2i", 0.2531, 0.2576, 0.7236], ["C", "2i", 0.3754, 0.2256, 0.1226], ["C", "2i", 0.3918, 0.9889, 0.6461], ["C", "2i", 0.4049, 0.3266, 0.1846], ["C", "2i", 0.4679, 0.1794, 0.7452], ["C", "2i", 0.461, 0.9552, 0.2927], ["H", "2i", 0.0618, 0.7402, 0.353], ["H", "2i", 0.1485, 0.7746, 0.7226], ["H", "2i", 0.1379, 0.0849, 0.4133], ["H", "2i", 0.1996, 0.9524, 0.8322], ["H", "2i", 0.1981, 0.3618, 0.754], ["H", "2i", 0.2124, 0.4824, 0.9754], ["H", "2i", 0.2537, 0.0804, 0.9283], ["H", "2i", 0.2293, 0.5204, 0.491], ["H", "2i", 0.319, 0.954, 0.0408], ["H", "2i", 0.3461, 0.925, 0.4919], ["H", "2i", 0.2945, 0.0153, 0.2743], ["H", "2i", 0.4122, 0.3294, 0.9533], ["H", "2i", 0.4451, 0.8819, 0.6172], ["H", "2i", 0.4512, 0.6811, 0.4862], ["H", "2i", 0.4257, 0.5956, 0.81], ["H", "2i", 0.4743, 0.7736, 0.9202], ["O", "2i", 0.1599, 0.3144, 0.4994], ["O", "2i", 0.186, 0.6921, 0.0095], ["N", "2i", 0.2323, 0.3669, 0.9626], ["N", "2i", 0.2656, 0.6384, 0.4882], ["Cl", "2i", 0.2572, 0.4423, 0.3211], ["Cl", "2i", 0.35, 0.7502, 0.1778]], "relaxed_in": "r²SCAN+rVV10", "starting_structure": "a measured one from the Crystallography Open Database"}, "ground_state": {"method": "r²SCAN+rVV10", "program": "our DFT code", "energy_above_hull_meV_per_atom": 241, "magnetic_order": "none"}, "notes_on_the_results": {"notes": ["The remaining notes are on the crystal's structure and ground state.", "Its volume ends 6% smaller than in the measured structure from which it began. The calculation leaves out thermal and zero-point expansion."]}, "run_times": {"this_property": ["Our DFT code, r²SCAN+rVV10 single point with density of states (80 atoms, 45 k-points, 308-point k-mesh for the density of states): 6.0 min on 16 vCPUs (Intel Xeon)."]}}